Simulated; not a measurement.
{"material": "amorphous SiO₂/largely crystalline HfO₂ with an oxide layer of 75% Sr and 25% Nd", "family": "dipole layers between amorphous silica and largely crystalline hafnia", "design": {"dopant": "Nd", "codopant": "Sr", "share": 75}, "added_cations_1e14_per_cm2": {"Nd": 1.81, "Sr": 5.44}, "method": "Learned potentials made this structure. NEP89 quenched the two films, and PET-MAD relaxed them, and then, with every mass set to 25 u, melted the middle of the stack at 5000 K, held it at 3200 K for 4.5 ps, cooled it to 1400 K in 9 ps and then to 100 K, and relaxed it. r²SCAN in our DFT code at 500 eV (PAW, Γ point, dipole correction) then relaxed it for up to 12 steps, towards 0.12 eV/Å. Atoms tagged 0 stayed where the potentials put them, and those tagged 2 moved as one body. The undoped stacks' and crystalline oxides' values were calculated beforehand in our DFT code, with the same PAW files. A threshold shift is the vacuum step of a blank, which is the same stack with a layer of HfO₂, less this stack's. The learned potential is poor for open 4f shells, so it melted La in place of Nd, and only the DFT relaxation tells the two apart. There Nd is trivalent, with its 4f electrons held in the core, so their levels are left out of the gap.", "check_against_measurements": "This method missed its check: for six elements, differences between mean shifts were 0.32 V off, where 0.25 was allowed and predicting no change gives 0.44. That supports a large change's direction, and not its size. The other quantities are unchecked. No measured shift was compared for Nd. Measured with Sr alone, in other stacks: the most negative of five caps of unknown dose (Kirsch et al., Applied Physics Letters, 2008), whose shifts were 0.25 to 0.6 V in size (Sivasubramani et al., VLSI Symposium 2007).", "limits": "There is no silicon channel, gate metal or fixed charge, and the layer was put at the interface by hand. The potentials have no explicit long-range electrostatics. PET-MAD's energies favour large dipoles more than r²SCAN's do, so it probably exaggerates differences between layers. The slab's free faces can set its gap. The melt's height is fixed by an assumed volume for each oxide, which the added thickness mostly repeats.", "note": "This is one small glass. Its step scatters from glass to glass by 0.6 to 1.2 V, depending on the layer, so only the mean of many is a prediction. A state's shares are as our DFT code divides it among the atoms, and another division would give other shares.", "caution": "Some of these results are doubtful; see the notes after them.", "zero_of_the_shifts": "The blank only adds HfO₂ to HfO₂, which should shift nothing, yet its vacuum step lies 0.26 ± 0.05 V from that of the stack with no layer, for an unknown cause. So the zero of these shifts is unsure by about that much, and those from the blank were mostly more negative than the measured ones.", "threshold_shift_of_all_cells_V": {"mean": -0.955, "standard_error": 0.083, "cells": 128, "mean_from_the_stack_with_no_layer": -0.69}, "r2SCAN": {"vacuum_step_hafnia_less_silica_eV": -1.635, "slab_gap_eV": 3.37, "highest_filled_state_shares": {"O": 0.95, "Si": 0.04, "Hf": 0.0, "Sr": 0.0, "Nd": 0.01}, "lowest_empty_state_shares": {"O": 0.5, "Si": 0.0, "Hf": 0.48, "Sr": 0.02, "Nd": 0.0}, "threshold_shift_V": 0.173, "largest_force_left_eV_per_angstrom": 0.106, "dopants": {"Nd": {"effective_coordination_number": 5.35, "oxygen_bond_angstrom": 2.376, "share_of_its_oxygens_on_Si": 1.0, "share_of_its_oxygens_on_Hf": 0.09}, "Sr": {"effective_coordination_number": 5.81, "oxygen_bond_angstrom": 2.594, "share_of_its_oxygens_on_Si": 0.84, "share_of_its_oxygens_on_Hf": 0.29}}, "Si_O_Si_bridges": 37, "oxygens_on_one_Si": 22, "O_O_bonds": 0}, "structure_from_the_learned_potentials": {"cell_angstrom": [10.5, 10.5, 29.0], "elements": "O Si O O O O O O O O O O O Si Si Si O O Si Si O O O O Si Si O Si Si O Si O Si O O O O Si O Si Si O O O Si O O O O O Si O O O O O O O Si O Si O Si O O Si Si Si Si O O O Hf O O Hf Hf O O O O O O O O O O O O Hf O O O Hf O Hf O O O O O O Hf O Hf O O Hf Hf Hf O O Hf O O O Hf Hf O O O O Hf O Hf Hf O Hf O Hf O Hf O O Hf Hf O O O Hf O O O Hf Sr O O Sr O O O O Sr Nd O Sr Sr O Nd O Sr", "tags": "01100111000100001100110111110001100100111000001010010110000111100011001111121122222111212221111211212221112211212222112211212122112221122211121211111111111111111", "positions_angstrom": [[9.02, 7.674, 5.946], [9.915, 8.28, 10.953], [3.277, 7.333, 10.62], [6.569, 7.898, 8.556], [5.704, 0.952, 7.598], [9.994, 7.209, 15.063], [3.595, 1.007, 12.101], [2.685, 1.626, 9.692], [7.184, 9.766, 6.008], [5.627, 4.313, 5.38], [6.888, 3.154, 7.265], [1.475, 2.734, 11.771], [9.786, 10.264, 5.906], [10.114, 6.482, 6.284], [3.222, 9.884, 6.226], [6.782, 3.162, 5.637], [1.28, 3.915, 15.588], [2.194, 8.832, 15.161], [4.653, 4.762, 6.646], [9.652, 3.538, 5.921], [4.077, 8.104, 13.513], [9.732, 7.328, 12.34], [3.261, 10.345, 7.778], [5.694, 5.572, 10.213], [7.192, 3.667, 13.522], [2.156, 7.881, 9.661], [2.09, 9.527, 9.74], [2.773, 7.599, 14.32], [9.175, 4.836, 8.543], [6.327, 1.685, 5.146], [5.993, 0.391, 6.074], [6.896, 9.936, 10.147], [0.1, 7.787, 13.695], [0.166, 2.249, 5.779], [3.303, 5.57, 6.221], [3.118, 2.178, 16.346], [5.41, 5.811, 7.612], [2.508, 6.942, 6.638], [5.811, 2.873, 9.645], [5.368, 4.005, 10.746], [7.686, 8.909, 9.275], [2.224, 7.022, 8.231], [3.272, 8.268, 6.146], [9.987, 6.098, 7.876], [8.67, 9.215, 6.437], [1.891, 0.118, 5.605], [8.522, 7.81, 10.221], [4.352, 3.371, 7.482], [5.997, 10.433, 13.624], [10.084, 5.055, 5.474], [0.534, 0.724, 6.308], [9.822, 4.574, 9.991], [1.067, 7.062, 5.927], [1.55, 6.99, 13.372], [6.283, 3.911, 12.094], [8.748, 9.251, 8.058], [8.274, 3.358, 5.065], [9.363, 3.619, 7.504], [5.638, 2.512, 8.071], [3.803, 3.646, 11.082], [7.051, 0.808, 14.459], [7.232, 8.284, 16.45], [1.586, 2.288, 15.713], [4.597, 10.316, 5.506], [0.81, 0.624, 7.938], [6.348, 6.304, 8.812], [2.886, 2.177, 11.255], [6.217, 9.553, 16.616], [2.168, 0.381, 8.828], [7.698, 5.417, 8.807], [6.591, 2.399, 14.333], [8.631, 0.655, 14.231], [0.176, 7.557, 18.616], [1.529, 6.092, 17.875], [7.379, 8.788, 20.271], [1.979, 0.772, 23.503], [2.002, 9.903, 19.775], [3.24, 6.297, 15.28], [3.728, 7.17, 23.934], [3.728, 9.977, 23.875], [7.226, 9.979, 23.883], [7.23, 1.921, 23.933], [3.728, 4.728, 23.88], [0.439, 0.797, 19.807], [7.241, 3.605, 20.193], [5.709, 6.543, 18.047], [8.968, 4.774, 21.927], [1.462, 1.36, 14.426], [8.977, 7.496, 22.119], [8.977, 0.774, 23.505], [5.477, 10.022, 21.921], [5.527, 1.762, 18.349], [7.174, 6.127, 20.022], [5.29, 10.436, 19.845], [0.196, 8.781, 20.316], [1.978, 6.022, 23.507], [8.964, 6.352, 18.123], [3.495, 6.223, 19.975], [8.967, 10.023, 21.921], [0.196, 6.138, 20.084], [7.226, 4.73, 23.888], [5.477, 4.774, 21.926], [5.479, 0.773, 23.506], [7.2, 0.842, 20.163], [5.188, 5.373, 19.628], [6.832, 0.475, 16.101], [3.728, 1.918, 23.933], [0.229, 3.359, 22.407], [0.06, 2.356, 18.629], [1.913, 5.016, 19.858], [1.976, 4.77, 21.924], [8.933, 3.645, 18.192], [3.73, 8.608, 22.404], [1.979, 2.244, 22.115], [5.478, 7.495, 22.121], [1.976, 10.019, 21.92], [2.6, 5.036, 16.652], [8.877, 5.037, 19.806], [0.226, 9.978, 23.872], [0.229, 7.17, 23.933], [3.405, 0.848, 19.385], [8.922, 1.074, 18.323], [0.229, 8.607, 22.403], [1.493, 8.986, 18.108], [7.228, 3.364, 22.41], [8.982, 10.152, 19.835], [7.23, 7.172, 23.935], [3.729, 3.359, 22.407], [0.128, 3.614, 20.28], [7.374, 2.245, 18.77], [0.23, 1.919, 23.932], [8.977, 6.024, 23.51], [5.48, 2.246, 22.121], [7.084, 5.036, 14.396], [7.31, 7.632, 18.535], [5.479, 6.023, 23.511], [8.978, 2.247, 22.119], [0.227, 4.728, 23.878], [9.139, 8.888, 18.261], [3.698, 2.564, 18.323], [3.792, 3.625, 20.15], [1.978, 7.493, 22.117], [1.813, 3.533, 18.338], [7.228, 8.613, 22.407], [1.56, 5.216, 11.224], [8.723, 3.511, 13.041], [0.659, 7.473, 10.245], [9.245, 5.096, 15.76], [10.02, 9.849, 11.044], [4.805, 9.229, 15.995], [0.555, 1.671, 16.806], [4.251, 4.455, 17.691], [5.655, 6.875, 15.262], [10.254, 1.034, 12.613], [6.068, 9.526, 18.26], [4.876, 9.394, 11.355], [10.252, 9.876, 15.953], [0.152, 9.381, 13.618], [3.684, 0.032, 14.46], [3.821, 9.034, 20.285], [8.258, 5.5, 11.471]]}, "structure_after_r2SCAN": {"cell_angstrom": [10.5, 10.5, 29.0], "elements": "O Si O O O O O O O O O O O Si Si Si O O Si Si O O O O Si Si O Si Si O Si O Si O O O O Si O Si Si O O O Si O O O O O Si O O O O O O O Si O Si O Si O O Si Si Si Si O O O Hf O O Hf Hf O O O O O O O O O O O O Hf O O O Hf O Hf O O O O O O Hf O Hf O O Hf Hf Hf O O Hf O O O Hf Hf O O O O Hf O Hf Hf O Hf O Hf O Hf O O Hf Hf O O O Hf O O O Hf Sr O O Sr O O O O Sr Nd O Sr Sr O Nd O Sr", "tags": "01100111000100001100110111110001100100111000001010010110000111100011001111121122222111212221111211212221112211212222112211212122112221122211121211111111111111111", "positions_angstrom": [[9.02, 7.674, 5.946], [9.917, 8.335, 10.937], [3.256, 7.31, 10.62], [6.569, 7.898, 8.556], [5.704, 0.952, 7.598], [9.976, 7.338, 15.071], [3.518, 1.033, 12.052], [2.715, 1.651, 9.632], [7.184, 9.766, 6.008], [5.627, 4.313, 5.38], [6.888, 3.154, 7.265], [1.419, 2.754, 11.638], [9.786, 10.264, 5.906], [10.114, 6.482, 6.284], [3.222, 9.884, 6.226], [6.782, 3.162, 5.637], [1.263, 4.026, 15.386], [2.189, 8.968, 15.03], [4.653, 4.762, 6.646], [9.652, 3.538, 5.921], [4.064, 8.251, 13.41], [9.682, 7.462, 12.354], [3.261, 10.345, 7.778], [5.68, 5.594, 10.2], [7.077, 3.903, 13.566], [2.15, 7.881, 9.66], [2.122, 9.533, 9.75], [2.746, 7.74, 14.191], [9.175, 4.836, 8.543], [6.327, 1.685, 5.146], [5.993, 0.391, 6.074], [6.87, 9.975, 10.099], [0.061, 7.935, 13.704], [0.166, 2.249, 5.779], [3.303, 5.57, 6.221], [3.045, 2.254, 16.196], [5.41, 5.811, 7.612], [2.508, 6.942, 6.638], [5.809, 2.892, 9.645], [5.357, 4.034, 10.732], [7.669, 8.93, 9.258], [2.224, 7.022, 8.231], [3.272, 8.268, 6.146], [9.987, 6.098, 7.876], [8.67, 9.215, 6.437], [1.891, 0.118, 5.605], [8.517, 7.866, 10.22], [4.352, 3.371, 7.482], [5.875, 10.658, 13.55], [10.084, 5.055, 5.474], [0.534, 0.724, 6.308], [9.809, 4.591, 9.998], [1.067, 7.062, 5.927], [1.494, 7.163, 13.278], [6.286, 3.977, 12.07], [8.748, 9.251, 8.058], [8.274, 3.358, 5.065], [9.363, 3.619, 7.504], [5.638, 2.512, 8.071], [3.792, 3.662, 11.069], [6.969, 1.027, 14.31], [7.211, 8.472, 16.277], [1.528, 2.396, 15.527], [4.597, 10.316, 5.506], [0.81, 0.624, 7.938], [6.348, 6.304, 8.812], [2.858, 2.211, 11.191], [6.22, 9.754, 16.491], [2.168, 0.381, 8.828], [7.698, 5.417, 8.807], [6.51, 2.61, 14.358], [8.52, 0.912, 13.93], [0.143, 7.651, 18.4], [1.482, 6.159, 17.692], [7.366, 8.864, 20.112], [1.932, 0.869, 23.323], [1.958, 9.99, 19.593], [3.18, 6.416, 15.134], [3.681, 7.268, 23.754], [3.681, 10.075, 23.695], [7.18, 10.077, 23.703], [7.183, 2.018, 23.753], [3.682, 4.825, 23.7], [0.403, 0.888, 19.591], [7.218, 3.69, 20.027], [5.601, 6.746, 17.88], [8.922, 4.872, 21.747], [1.479, 1.508, 14.213], [8.931, 7.593, 21.939], [8.931, 0.871, 23.325], [5.43, 10.12, 21.742], [5.477, 1.851, 18.171], [7.102, 6.21, 19.817], [5.231, 10.56, 19.681], [0.152, 8.872, 20.134], [1.932, 6.12, 23.327], [8.897, 6.452, 17.953], [3.417, 6.324, 19.805], [8.921, 10.12, 21.741], [0.144, 6.238, 19.89], [7.18, 4.828, 23.708], [5.431, 4.872, 21.746], [5.433, 0.87, 23.327], [7.159, 0.95, 20.007], [5.104, 5.497, 19.417], [6.977, 0.607, 15.962], [3.682, 2.016, 23.753], [0.182, 3.456, 22.227], [0.008, 2.454, 18.427], [1.843, 5.107, 19.675], [1.929, 4.867, 21.745], [8.88, 3.74, 18.008], [3.684, 8.705, 22.224], [1.932, 2.341, 21.936], [5.432, 7.593, 21.942], [1.929, 10.116, 21.74], [2.567, 5.124, 16.475], [8.82, 5.136, 19.617], [0.18, 10.075, 23.693], [0.183, 7.268, 23.753], [3.35, 0.96, 19.23], [8.872, 1.162, 18.153], [0.182, 8.705, 22.223], [1.492, 9.043, 17.955], [7.182, 3.461, 22.23], [8.945, 10.248, 19.666], [7.183, 7.269, 23.756], [3.682, 3.456, 22.227], [0.078, 3.704, 20.092], [7.321, 2.333, 18.601], [0.184, 2.016, 23.752], [8.93, 6.122, 23.33], [5.434, 2.343, 21.941], [6.831, 5.249, 14.415], [7.265, 7.741, 18.373], [5.433, 6.121, 23.331], [8.932, 2.344, 21.939], [0.181, 4.826, 23.698], [9.094, 8.99, 18.096], [3.654, 2.656, 18.163], [3.733, 3.724, 19.976], [1.932, 7.59, 21.938], [1.766, 3.611, 18.153], [7.181, 8.71, 22.227], [1.543, 5.226, 11.161], [8.657, 3.906, 13.236], [0.642, 7.499, 10.235], [9.192, 5.162, 15.565], [10.076, 9.9, 10.978], [4.767, 9.538, 15.942], [0.427, 1.804, 16.566], [4.221, 4.567, 17.545], [5.547, 7.086, 15.216], [10.31, 1.049, 12.519], [6.12, 9.691, 18.131], [4.831, 9.468, 11.286], [9.65, 10.09, 15.85], [0.028, 9.532, 13.651], [3.575, 0.166, 14.354], [3.792, 9.144, 20.104], [8.244, 5.603, 11.445]]}, "notes_on_the_results": {"known_limit": "Where our DFT code holds a lanthanide's 4f shell in the core, it uses pslibrary's PAW files with an added f projector. That projector was set by agreement with VASP, so a repeat in VASP isn't wholly independent. "}, "run_times": ["melt and quench of 2 cells with the learned potential PET-MAD, 64 runs (161 atoms): 1,930 to 5,712 s each on 4 vCPUs (AMD EPYC, Intel Xeon).", "r²SCAN relaxation in our DFT code, 128 runs (161 atoms): 146 to 1,354 s each on 16 vCPUs (AMD EPYC, Intel Xeon).", "HSE06 single point in our DFT code, 4 runs (161 atoms): 535 to 1,103 s each on 16 vCPUs (AMD EPYC, Intel Xeon)."]}